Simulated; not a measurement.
{"title": "Selective deposition: the packing of a layer of imidazole on amorphous Si₃N₄ with 4.3 NH₂ and 4.3 NH per nm²", "series": [{"series": "Selective deposition: a layer of imidazole on each surface", "what_changes": "the surface"}, {"series": "Selective deposition: a layer of each inhibitor on amorphous Si₃N₄ with 4.3 NH₂ and 4.3 NH per nm²", "what_changes": "the inhibitor"}], "layer": "a layer of C₃H₃N₂ and H from imidazole, held by N–Si bonds, in which each molecule has opened one of the face's own bonds", "equation": "imidazole → C₃H₃N₂* + H*", "notation": "A star marks what is bound to the surface. The bonds to the face that are named or listed are only those of each molecule's largest fragment.", "method": {"slab": "The slab was cut from a glass that learned NEP potentials quenched from the melt, and that r²SCAN+rVV10 relaxed to zero stress. Its lower part is held, and the cut bonds there are capped with H. The learned PET-MAD-S 1.6 annealed both the glass and the slab's top, and r²SCAN+rVV10 then chose among several forms. For this record DFT relaxed all but the 39 held atoms of the slab's 105 (Si₃₁N₄₆H₂₈), in a periodic cell of 10.73 by 10.87 Å at 87° (1.16 nm²) that is 27.5 Å high.", "dft": "Plane-wave PAW DFT, with a cutoff of 510 eV (around which the plane waves fade out), the Γ point alone, Gaussian smearing of 0.01 eV and a dipole correction. Each gas is one molecule in a box, at the same cutoff. Structures were converged on r²SCAN+rVV10's own forces, nearly always to 0.04 eV/Å, and to 0.1 unless a doubt says otherwise, by our optimiser, in which a learned potential only chooses the next point. Each energy is then a single point with a search for lower electronic states, magnetic ones included. The values in HSE06-D3(BJ), optB88-vdW, rev-vdW-DF2 and ωB97M-V are such single points on r²SCAN+rVV10's structures, and not those methods' own minima or saddles.", "form": "Its form is the product of a first reaction on the clean face: scission of its N–H bond. Our rule on r²SCAN+rVV10's rates picked it as the likeliest to last, of the forms that were calculated. Each molecule adds across a bond of the face's, which opens. The first takes the best of those, which may be a strained one.", "search": "Molecules were added one at a time, from 261 starts in all, which the potential PET-MAD (PET-MAD-S 1.6, learned from r²SCAN without spin), with D3(BJ) added, relaxed and ranked. In that search each took the lowest site that was left, and the earlier ones kept theirs, though DFT may have preferred other sites at each coverage. The best were also annealed from 450 K with a second learned potential. At each listed coverage DFT took a few steps from the best few of each search, and relaxed the lowest. A lower packing may exist."}, "known_errors": ["This method's transition states missed our check against measurements: r²SCAN+rVV10 put 18 of 19, mostly of small molecules on silicon and metals, lower against the gas than experiments do, and was off by 0.38 eV on average (76% of their mean size, or 3.7 decades in a rate at 250 °C), and rev-vdW-DF2 by 0.30 eV (59%). A second check judged r²SCAN+rVV10's mean errors by pass marks that we fixed beforehand. Its measurements are mostly of small molecules, and its desorptions mostly of weakly bound ones, near 200 K. The 55 free-energy barriers to desorption from metals were 22% off, mostly too high, which passes, but is no better than guessing one value for all (rev-vdW-DF2 was 30% off, mostly too low, and misses). Without Au and Ag r²SCAN+rVV10's error is 32%, which would miss. The 31 on bare oxides and graphite were 18% off, which passes (rev-vdW-DF2 was 29% off, and misses). The 20 prefactors of desorption were 1.5 decades off, mostly too high, which only just passes, but is no better than guessing one value for all. The 16 free-energy barriers to a first reaction on metals were 26% off, mostly too low, which misses (rev-vdW-DF2 was 26% off, mostly too low, and misses). The 14 free-energy barriers to a layer's decomposition on metals were 51% off, mostly too high, which misses, and is no better than guessing one value for all (rev-vdW-DF2 was 50% off, and misses). The worst was four times too high, in a perfect layer that left its fragments no free site, and 3 more layers gave no value. The 10 chances that a precursor reacts at a collision were 4.2 decades off, too high in 8, which misses, and is no better than guessing one value for all (rev-vdW-DF2 was 4.0 decades off, too high in 8, and misses). About half of those references are our estimates from the dose that saturates a face, whereas the calculation is for its best site. The 12 chances that H₂ or CH₄ reacts at a collision with a metal were 1.6 decades off, too high in 12, which passes (rev-vdW-DF2 was 1.0 decades off, too high in 10, and passes). The 43 full layers' densities were 27% off, which misses. On metals the outcome was right for 42 of 43 molecules that react on heating, and 18 of 27 that leave whole, which misses. Another 5 of its slowest cases hadn't ended. No rate was checked for a precursor of Mo, Ru or Hf, on a native oxide, or for any precursor on a layer.", "Of 30 random early layers that were searched again, twice as hard and from another seed, 28 (nine on conductors) were compared in r²SCAN+rVV10, as the other two had since been given another form. The full layer's count changed in 10 (36%), by one molecule in seven and by two in three, so its density is rough. At the same coverage the mean energy of adding moved by 0.05 eV on average (4% of its mean size), either way. The first molecule's moved by over 0.1 eV in five, and by 0.69 eV (32%) at most.", "This is one patch of 1.2 nm² of one glass, whose sites differ from each other and from other patches'. Its top has tetrahedra that share an edge, which may be unusually reactive.", "Every molecule takes one form, that of the first on the clean face, and counts only if it lies about as close to the face as that. Later reactions, such as further bonds to the face or cross-links, are left out, as are the barriers to adding each molecule. The cell holds a whole number of molecules, so the density comes in steps of 0.86 per nm². A real layer has disorder and gaps that so small a cell can't show.", "Energies are electronic ones, extrapolated to no smearing, with no zero-point, thermal or entropy terms and no spin–orbit coupling. They hold for this slab and coverage, and the slab's size wasn't varied for this case.", "These are calculated steps on ideal slabs, and no forecast of whether or where a film grows, even where the methods agree. A rule that we built on such steps called 22 of 50 published cases of selective deposition rightly (44%), where always saying “no selectivity” gets 25.", "The Si₃N₄ slab isn't in its lowest form. The values here count from the slab as it was prepared, unless they say otherwise."], "doubts": ["Some of these results are doubtful; see the notes after them."], "coverages": {"about": "An energy of adding is the equation's, for each molecule that was added since the row before, and is negative where that is favourable. Heights are those of each molecule's top atom above the clean face's four highest heavy atoms. The hidden share and the widest opening (a circle's diameter) are of the molecules' van der Waals spheres, seen from straight above. The spacing is the mean distance to the nearest molecule's foot. Charges are Bader's, for each molecule's largest fragment. All but the energies are r²SCAN+rVV10's.", "in_order": [{"molecules": 0, "per_nm2": 0.0, "protons_on_the_face": {"N–H": 15}, "dipole_e_Å": 0.48, "levels_from_the_vacuum_eV": {"highest_filled": -4.53, "lowest_empty": -0.76}}, {"molecules": 1, "per_nm2": 0.9, "energy_of_adding_eV": {"r²SCAN+rVV10": -1.41, "rev-vdW-DF2": -1.15, "optB88-vdW": -1.32, "HSE06-D3(BJ)": -1.42, "ωB97M-V": -1.43}, "bonds_to_the_face": {"N–Si": {"for_each_molecule": 1.0, "mean_Å": 1.79}}, "heights_Å": [3.5], "spacing_Å": 10.7, "hidden_share": 0.22, "widest_opening_Å": 8.6, "charge_e": -0.85, "protons_on_the_face": {"N–H": 16}, "dipole_e_Å": -0.05, "levels_from_the_vacuum_eV": {"highest_filled": -5.41, "lowest_empty": -1.31}}, {"molecules": 2, "per_nm2": 1.7, "is": "the full layer", "bonds_to_the_face": {"N–Si": {"for_each_molecule": 1.0, "mean_Å": 1.77}}, "heights_Å": [3.5, 3.8], "spacing_Å": 4.1, "hidden_share": 0.4, "widest_opening_Å": 6.1, "charge_e": -0.84, "protons_on_the_face": {"N–H": 17}, "dipole_e_Å": -0.29, "levels_from_the_vacuum_eV": {"highest_filled": -5.72, "lowest_empty": -1.56}}, {"molecules": 3, "per_nm2": 2.6, "is": "one more than the full layer", "bonds_to_the_face": {"N–Si": {"for_each_molecule": 1.0, "mean_Å": 1.77}}, "heights_Å": [3.0, 3.3, 4.1], "spacing_Å": 3.6, "hidden_share": 0.55, "widest_opening_Å": 6.4, "charge_e": -0.83, "protons_on_the_face": {"N–H": 18}, "dipole_e_Å": -0.61, "levels_from_the_vacuum_eV": {"highest_filled": -6.2, "lowest_empty": -2.07}}]}, "full_layer": {"criterion": "By our own criterion the layer is full once further molecules would each gain over 0.7 eV less than the first, on average. That includes 0.2 eV, as its first molecule lies deeper than in the separate calculation on the clean face. The rest is the least limit that we use.", "molecules": 2, "per_nm2": 1.7, "count_by_each_method_among_the_listed_coverages": {"r²SCAN+rVV10": 2, "rev-vdW-DF2": 2, "optB88-vdW": 2, "HSE06-D3(BJ)": 2, "ωB97M-V": 2}}, "values": [{"quantity": "the energy of adding the first molecule", "eV": {"r²SCAN+rVV10": -1.41, "rev-vdW-DF2": -1.15, "optB88-vdW": -1.32, "HSE06-D3(BJ)": -1.42, "ωB97M-V": -1.43}, "agreement": "The slab's 5 methods with dispersion agree on the sign, and span 0.28 eV, or 20% of r²SCAN+rVV10's value."}, {"quantity": "the mean energy of adding a molecule, up to the full layer", "eV": {"r²SCAN+rVV10": -1.33, "rev-vdW-DF2": -1.16, "optB88-vdW": -1.32, "HSE06-D3(BJ)": -1.33, "ωB97M-V": -1.35}, "agreement": "The slab's 5 methods with dispersion agree on the sign, and span 0.19 eV, or 14% of r²SCAN+rVV10's value."}], "structure": {"about": "The full layer as r²SCAN+rVV10 relaxed it, in Å, without the hydrogens on carbon. The vacuum lies along +z.", "cell_in_the_plane": [[10.73, 0.0], [0.59, 10.85]], "molecules": ["C 4.65 0.64 17.14; C 4.36 0.98 15.85; N 5.37 0.46 15.06; C 6.22 -0.15 15.96; N 5.82 -0.07 17.20; H 7.31 2.70 12.04", "C 4.51 7.73 16.71; C 3.70 8.65 16.12; N 3.32 8.13 14.90; C 3.94 6.90 14.83; N 4.65 6.62 15.90; H 1.85 9.62 11.41"], "atoms_of_the_face_that_they_are_bonded_to": "N 8.07 2.57 11.38; N 0.85 9.66 11.31; Si 5.82 1.20 13.51; Si 2.44 8.88 13.56"}, "notes_on_the_results": {"doubts": ["By r²SCAN+rVV10 this form wouldn't be taken up in 100 s at 100 Pa and then stay for a second, between 100 and 300 °C, so the layer may not form.", "The layer that we call full hides 40% of the face, not counting the face's own groups, and has an opening 6.1 Å wide. One more molecule can be added, and only our criterion on its energy stops the layer there.", "Its first molecule's energy is -1.41 eV in r²SCAN+rVV10, where the separate calculation of its reactions on the clean face gave -0.79, at another site or in another pose or cell."]}, "run_times": ["search for a layer's packing with the learned potential PET-MAD and D3(BJ), 4 runs (114 to 141 atoms): 465 to 712 s each on 32 vCPUs (AMD EPYC).", "r²SCAN+rVV10 relaxation, with the learned potential PET-MAD choosing the steps, 3 runs (105 to 114 atoms): 20 to 114 s each on 16 vCPUs (AMD EPYC).", "r²SCAN+rVV10 single point, with a search for lower electronic states, 6 runs (105 to 132 atoms): 39 to 143 s each on 16 vCPUs (AMD EPYC, Intel Xeon).", "anneals by molecular dynamics, and relaxations with a learned potential, and not DFT, 3 runs (114 to 132 atoms): 120 to 179 s each on one shared H100.", "r²SCAN+rVV10 start of a relaxation, with the learned potential PET-MAD choosing the steps, 15 runs (114 to 132 atoms): 17 to 169 s each on 16 vCPUs (AMD EPYC, Intel Xeon).", "r²SCAN+rVV10 relaxation of a molecule in the DFT code, with the learned potential PET-MAD choosing the steps (9 atoms): 62 s on 8 vCPUs (Intel Xeon).", "r²SCAN+rVV10 single point of a molecule in the DFT code, with a search for lower electronic states (9 atoms): 71 s on 8 vCPUs (Intel Xeon).", "search for a layer's weakest molecule with the learned potential PET-MAD and D3(BJ) (123 atoms): 64 s on 16 vCPUs (Intel Xeon).", "rev-vdW-DF2 single point, with a search for lower electronic states, 5 runs (105 to 132 atoms): 22 to 78 s each on 16 vCPUs (AMD EPYC, Intel Xeon).", "optB88-vdW single point, with a search for lower electronic states, 5 runs (105 to 132 atoms): 34 to 88 s each on 16 vCPUs (AMD EPYC, Intel Xeon).", "HSE06-D3(BJ) single point, with a search for lower electronic states (105 atoms): 11 s on one H200.", "ωB97M-V single point, with a search for lower electronic states (105 atoms): 19 s on one H200.", "HSE06-D3(BJ) single point, with a search for lower electronic states, 4 runs (114 to 132 atoms): 175 to 388 s each on 16 vCPUs (AMD EPYC, Intel Xeon).", "ωB97M-V single point, with a search for lower electronic states, 4 runs (114 to 132 atoms): 366 to 586 s each on 16 vCPUs (AMD EPYC).", "rev-vdW-DF2 single point of a molecule in the DFT code, with a search for lower electronic states (9 atoms): 18 s on 8 vCPUs (AMD EPYC).", "optB88-vdW single point of a molecule in the DFT code, with a search for lower electronic states (9 atoms): 19 s on 8 vCPUs (AMD EPYC).", "HSE06-D3(BJ) single point of a molecule in the DFT code, with a search for lower electronic states (9 atoms): 46 s on 8 vCPUs (Intel Xeon).", "ωB97M-V single point of a molecule in the DFT code, with a search for lower electronic states (9 atoms): 131 s on 8 vCPUs (Intel Xeon)."]}